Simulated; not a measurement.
{"formula": "Rb2In2Sb3", "space_group": "P2_1/c", "property": "Mössbauer parameters", "of": {"nucleus": "121Sb"}, "method": {"name": "r²SCAN+rVV10", "program": "dft", "known_error": "In our tests its isomer shifts missed 16 measured ones by 0.5 mm/s on average, and its quadrupole couplings missed 83 measured ones of various elements, three of them Sb's, by 10% in the median."}, "notes": ["The parameters are for atoms at rest. Velocities are for the γ ray of 37.13 keV. The coupling is eQVzz, for the ground level's tabulated quadrupole moment Q of −543 mb (Stone, IAEA, INDC(NDS)-0833, 2021). A site's number counts its element's sites in the structure's order.", "The isomer shift is against InSb, from the density at the nucleus by a straight line that is fitted to the measured shifts of 16 sites. In our tests that line put InSb itself at +0.47 mm/s, and not at zero. How well it ranks similar crystals hasn't been tested.", "Spin–orbit coupling is left out, which can move the gradients at and beside In and Sb. In our tests it moved some heavy elements' by next to nothing, and Bi's in Bi₂Se₃ by over half.", "Where the asymmetry is near 1, the signs and Vzz's axis say little.", "The remaining notes are on the crystal's structure and ground state.", "Without spin–orbit coupling, a narrow gap in r²SCAN+rVV10 of a compound of Sb, Te, Hg or Tl can be too wide as well as too narrow."], "structure": {"cell": {"a": 15.621, "b": 7.576, "c": 17.319, "beta": 90.65}, "sites": [["Rb", "4e", 0.0566, 0.0526, 0.1007], ["Rb", "4e", 0.1536, 0.5427, 0.0218], ["Rb", "4e", 0.3586, 0.0272, 0.008], ["Rb", "4e", 0.4237, 0.533, 0.1106], ["In", "4e", 0.0933, 0.7377, 0.2599], ["In", "4e", 0.1842, 0.2209, 0.3315], ["In", "4e", 0.3186, 0.7357, 0.3236], ["In", "4e", 0.4071, 0.2123, 0.2706], ["Sb", "4e", 0.0228, 0.0386, 0.3382], ["Sb", "4e", 0.1707, 0.5653, 0.3917], ["Sb", "4e", 0.2481, 0.6658, 0.6749], ["Sb", "4e", 0.2517, 0.2129, 0.1789], ["Sb", "4e", 0.3366, 0.0551, 0.4062], ["Sb", "4e", 0.4749, 0.5374, 0.3288]], "relaxed_in": "r²SCAN+rVV10", "starting_structure": "a measured one from the Crystallography Open Database"}, "values": {"sites": {"Sb1": {"isomer_shift_mm_per_s": 0.0, "quadrupole_coupling_mm_per_s": 5.69, "Vzz_1e21_V_per_m2": -13.0, "asymmetry": 0.67, "Vzz_axis": "at 60° to its shortest bond (to In)"}, "Sb2": {"isomer_shift_mm_per_s": 0.12, "quadrupole_coupling_mm_per_s": 3.09, "Vzz_1e21_V_per_m2": -7.05, "asymmetry": 0.82, "Vzz_axis": "at 52° to its shortest bond (to In)"}, "Sb3": {"isomer_shift_mm_per_s": -0.29, "quadrupole_coupling_mm_per_s": -12.32, "Vzz_1e21_V_per_m2": 28.1, "asymmetry": 0.44, "Vzz_axis": "towards a neighbouring Sb"}, "Sb4": {"isomer_shift_mm_per_s": -0.38, "quadrupole_coupling_mm_per_s": -13.09, "Vzz_1e21_V_per_m2": 29.9, "asymmetry": 0.23, "Vzz_axis": "towards a neighbouring Sb"}, "Sb5": {"isomer_shift_mm_per_s": 0.11, "quadrupole_coupling_mm_per_s": 3.04, "Vzz_1e21_V_per_m2": -6.94, "asymmetry": 0.69, "Vzz_axis": "at 36° to its shortest bond (to In)"}, "Sb6": {"isomer_shift_mm_per_s": 0.01, "quadrupole_coupling_mm_per_s": 6.55, "Vzz_1e21_V_per_m2": -14.9, "asymmetry": 0.27, "Vzz_axis": "at 64° to its shortest bond (to In)"}}, "mean_isomer_shift_mm_per_s": -0.07}, "ground_state": {"method": "r²SCAN+rVV10", "program": "dft", "energy_above_hull_meV_per_atom": 0, "magnetic_order": "none"}, "notes_on_the_results": {"notes": ["By Löwdin's projections, Sb3's valence shell holds 1.64 s and 3.70 p electrons, of which the p orbital along the axis of Vzz holds 0.99 electrons, and the two across it 1.36 each on average; Sb4's valence shell holds 1.64 s and 3.70 p electrons, of which the p orbital along the axis of Vzz holds 0.99 electrons, and the two across it 1.35 each on average; Sb6's valence shell holds 1.58 s and 3.80 p electrons, of which the p orbital along the axis of Vzz holds 1.47 electrons, and the two across it 1.17 each on average. These counts move charge from anions to cations, so they compare only between sites with like neighbours, and to about 0.03 electron. In our tests such counts followed large changes of a gradient, but not always those of about 10%. In a few test crystals an s electron was worth about −19 mm/s of shift, and a p electron +1."]}, "run_times": {"this_property": ["r²SCAN+rVV10 single point with electric field gradients (56 atoms, 24 k-points): 2.3 min on 16 vCPUs (Intel Xeon).", "r²SCAN+rVV10 single point (56 atoms, 24 k-points): 4.0 min on 16 vCPUs (Intel Xeon).", "Together these used 1.7 vCPU-hours."]}}